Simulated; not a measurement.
{"material": "amorphous SiO₂/largely crystalline HfO₂ with an oxide layer of 75% Al and 25% Ce", "family": "dipole layers between amorphous silica and largely crystalline hafnia", "design": {"dopant": "Al", "codopant": "Ce", "share": 25}, "added_cations_1e14_per_cm2": {"Al": 5.44, "Ce": 1.81}, "method": "Learned potentials made this structure. NEP89 quenched the two films, and PET-MAD relaxed them, and then, with every mass set to 25 u, melted the middle of the stack at 5000 K, held it at 3200 K for 4.5 ps, cooled it to 1400 K in 9 ps and then to 100 K, and relaxed it. r²SCAN at 500 eV (PAW, Γ point, dipole correction) then relaxed it for up to 12 steps, towards 0.12 eV/Å. Atoms tagged 0 stayed where the potentials put them, and those tagged 2 moved as one body. The undoped stacks' and crystalline oxides' values were calculated beforehand in the DFT code, with the same PAW files. A threshold shift is the vacuum step of a blank, which is the same stack with a layer of HfO₂, less this stack's.", "check_against_measurements": "This method missed its check: for six elements, differences between mean shifts were 0.32 V off, where 0.25 was allowed and predicting no change gives 0.44. That supports a large change's direction, and not its size. The other quantities are unchecked. Measured with Al alone, in other stacks: +40 mV for each 10¹⁴/cm² (Suarez-Segovia et al., IEEE Electron Device Letters), and +0.12 V for 0.56 nm of its oxide (Zheng et al., IEEE Transactions on Electron Devices, 2022). No measured shift was compared for Ce.", "limits": "There is no silicon channel, gate metal or fixed charge, and the layer was put at the interface by hand. The potentials have no explicit long-range electrostatics. PET-MAD's energies favour large dipoles more than r²SCAN's do, so it probably exaggerates differences between layers. The slab's free faces can set its gap. The melt's height is fixed by an assumed volume for each oxide, which the added thickness mostly repeats.", "note": "This is one small glass. Its step scatters from glass to glass by 0.6 to 1.2 V, depending on the layer, so only the mean of many is a prediction. A state's shares are as the DFT code divides it among the atoms, and another division would give other shares.", "zero_of_the_shifts": "The blank only adds HfO₂ to HfO₂, which should shift nothing, yet its vacuum step lies 0.26 ± 0.05 V from that of the stack with no layer, for an unknown cause. So the zero of these shifts is unsure by about that much, and those from the blank were mostly more negative than the measured ones. This layer's mean shift is negative from the blank and positive from the stack with no layer, so the calculation doesn't show which way it moves a threshold.", "threshold_shift_of_all_cells_V": {"mean": -0.021, "standard_error": 0.073, "cells": 122, "mean_from_the_stack_with_no_layer": 0.248}, "left_out_of_the_mean_because": "the gap was under 0.2 eV", "r2SCAN": {"vacuum_step_hafnia_less_silica_eV": -3.26, "slab_gap_eV": 0.059, "highest_filled_state_shares": {"O": 0.95, "Si": 0.05, "Hf": 0.0, "Al": 0.0, "Ce": 0.0}, "lowest_empty_state_shares": {"O": 0.04, "Si": 0.0, "Hf": 0.0, "Al": 0.0, "Ce": 0.96}, "threshold_shift_V": 1.7, "largest_force_left_eV_per_angstrom": 0.109, "dopants": {"Al": {"effective_coordination_number": 4.47, "oxygen_bond_angstrom": 1.817, "share_of_its_oxygens_on_Si": 0.41, "share_of_its_oxygens_on_Hf": 0.55}, "Ce": {"effective_coordination_number": 4.63, "oxygen_bond_angstrom": 2.232, "share_of_its_oxygens_on_Si": 0.42, "share_of_its_oxygens_on_Hf": 0.5}}, "Si_O_Si_bridges": 42, "oxygens_on_one_Si": 13, "O_O_bonds": 0}, "structure_from_the_learned_potentials": {"cell_angstrom": [10.5, 10.5, 29.0], "elements": "O O Si O O O O Si Si O O Si O O O Si O O Si Si Si O O Si O O O Si O O Si Si O O O O O Si Si O O O Si Si O O Si O O Si O O O O O O O O O Si O Si Si O O O O Si Si O O Si O Hf O Hf O Hf Hf O O Hf Hf O O O O Hf O O O O O O O Hf O Hf O Hf O Hf O O Hf O O Hf O O O Hf O Hf O O O O O Hf O O O Hf O O O O Hf Hf O Hf Hf Hf O O O Hf O O O O O Hf O Al O Ce O O O O Al Al Ce Al O O O Al O O Al O O", "tags": "011101000101001110010010000011001100010010101110111010100001101011110111112211121121222211222112111112122111222222221111121112121221121222211222111111111111111111111", "positions_angstrom": [[2.293, 9.936, 7.335], [7.049, 0.559, 10.544], [5.293, 7.349, 11.709], [2.732, 4.217, 11.36], [10.026, 10.475, 7.54], [9.081, 6.11, 12.363], [7.614, 9.796, 6.232], [3.198, 8.731, 6.741], [0.568, 2.601, 8.808], [4.418, 0.11, 10.405], [9.346, 1.275, 5.443], [8.011, 8.398, 15.251], [1.461, 1.271, 8.816], [9.196, 4.045, 5.575], [5.456, 2.369, 11.442], [6.727, 5.577, 9.791], [5.531, 6.017, 10.813], [6.15, 9.936, 8.387], [1.002, 10.329, 8.235], [6.243, 4.148, 15.197], [3.392, 6.002, 7.617], [3.493, 7.612, 7.894], [7.303, 4.4, 14.034], [0.441, 7.893, 5.94], [5.853, 1.203, 6.425], [0.282, 7.858, 7.582], [1.754, 5.787, 7.684], [6.083, 5.442, 6.882], [8.026, 6.548, 10.074], [5.9, 8.605, 10.847], [0.398, 6.431, 8.392], [9.341, 2.633, 6.364], [6.266, 2.88, 16.195], [3.594, 2.479, 9.626], [2.081, 8.043, 5.669], [0.166, 2.857, 7.266], [4.703, 9.292, 6.259], [2.97, 3.933, 9.732], [6.062, 10.117, 6.771], [10.09, 9.16, 5.359], [2.903, 1.675, 11.994], [6.029, 2.026, 8.886], [2.032, 3.035, 12.309], [9.2, 10.286, 6.135], [0.901, 9.445, 9.616], [1.408, 3.868, 9.29], [0.281, 9.526, 11.073], [9.614, 5.577, 7.797], [6.607, 8.574, 16.046], [4.128, 1.623, 10.889], [9.784, 2.328, 9.706], [6.267, 6.156, 8.326], [3.728, 7.48, 12.138], [4.55, 5.86, 6.416], [1.019, 7.615, 14.373], [10.116, 6.56, 5.429], [7.469, 5.895, 6.109], [5.995, 3.833, 6.886], [8.076, 2.392, 7.344], [5.92, 10.041, 10.013], [1.311, 9.123, 12.32], [9.087, 5.544, 6.22], [9.687, 2.015, 11.295], [3.85, 4.76, 8.587], [9.608, 8.415, 11.343], [10.093, 0.41, 11.562], [7.03, 4.018, 9.996], [9.335, 6.83, 10.948], [6.465, 2.39, 7.368], [8.172, 2.436, 11.575], [0.17, 6.507, 9.997], [6.813, 2.31, 10.463], [8.189, 7.145, 17.759], [8.184, 0.676, 19.541], [4.669, 0.618, 21.631], [8.161, 1.88, 23.21], [9.982, 7.263, 19.531], [1.246, 6.186, 19.53], [0.94, 0.865, 19.55], [6.407, 3.031, 23.639], [2.889, 3.162, 16.497], [2.903, 9.063, 17.943], [9.907, 4.465, 22.108], [6.36, 7.224, 19.554], [4.668, 5.868, 21.626], [9.914, 0.589, 23.584], [1.157, 0.623, 21.627], [4.663, 7.127, 23.207], [10.37, 2.485, 16.469], [4.45, 4.886, 17.975], [9.916, 8.28, 23.637], [8.164, 8.596, 21.824], [4.665, 8.594, 21.819], [2.6, 5.84, 15.506], [1.61, 2.469, 18.652], [4.661, 1.88, 23.21], [2.87, 10.254, 16.41], [4.536, 6.212, 19.47], [8.145, 9.813, 18.058], [6.084, 3.609, 18.075], [6.444, 9.962, 20.019], [1.158, 1.88, 23.209], [3.602, 8.36, 14.585], [1.158, 3.347, 21.818], [1.16, 7.131, 23.204], [0.875, 10.138, 17.971], [2.94, 4.764, 20.017], [10.282, 3.69, 17.975], [6.417, 0.589, 23.582], [4.66, 3.342, 21.815], [2.91, 5.838, 23.569], [9.913, 9.717, 22.111], [8.156, 5.873, 21.627], [2.909, 4.461, 22.105], [8.158, 3.346, 21.82], [1.152, 5.871, 21.624], [6.432, 4.714, 19.898], [2.866, 7.419, 19.595], [2.882, 10.337, 19.754], [6.385, 8.663, 18.134], [1.453, 4.887, 18.04], [2.911, 8.278, 23.635], [8.275, 9.18, 13.883], [4.838, 0.83, 19.527], [9.952, 4.755, 19.945], [6.411, 5.838, 23.583], [8.262, 4.482, 17.96], [6.411, 8.279, 23.641], [10.28, 9.191, 13.908], [6.416, 9.713, 22.113], [8.169, 0.622, 21.629], [9.898, 8.658, 18.052], [8.188, 5.94, 19.501], [6.409, 4.464, 22.11], [9.669, 1.985, 19.208], [9.908, 3.032, 23.637], [2.911, 0.588, 23.578], [8.162, 7.128, 23.211], [2.91, 3.029, 23.635], [8.15, 6.778, 14.944], [9.884, 9.941, 20.002], [1.163, 8.597, 21.813], [9.907, 5.839, 23.579], [2.914, 9.713, 22.11], [2.171, 3.34, 13.895], [3.067, 4.195, 15.108], [4.516, 7.596, 17.619], [4.753, 6.962, 15.349], [6.17, 6.988, 13.107], [4.847, 10.013, 18.07], [4.745, 4.572, 14.702], [4.314, 2.555, 18.744], [2.492, 8.076, 13.22], [8.338, 5.799, 16.509], [1.584, 1.371, 15.981], [7.67, 5.984, 13.373], [9.486, 8.703, 15.979], [6.546, 5.361, 16.347], [0.433, 2.814, 12.014], [1.028, 6.555, 15.921], [0.483, 0.32, 14.532], [1.24, 7.625, 17.429], [2.945, 3.714, 18.276], [10.102, 5.523, 16.382], [6.672, 1.905, 19.091]]}, "structure_after_r2SCAN": {"cell_angstrom": [10.5, 10.5, 29.0], "elements": "O O Si O O O O Si Si O O Si O O O Si O O Si Si Si O O Si O O O Si O O Si Si O O O O O Si Si O O O Si Si O O Si O O Si O O O O O O O O O Si O Si Si O O O O Si Si O O Si O Hf O Hf O Hf Hf O O Hf Hf O O O O Hf O O O O O O O Hf O Hf O Hf O Hf O O Hf O O Hf O O O Hf O Hf O O O O O Hf O O O Hf O O O O Hf Hf O Hf Hf Hf O O O Hf O O O O O Hf O Al O Ce O O O O Al Al Ce Al O O O Al O O Al O O", "tags": "011101000101001110010010000011001100010010101110111010100001101011110111112211121121222211222112111112122111222222221111121112121221121222211222111111111111111111111", "positions_angstrom": [[2.293, 9.936, 7.335], [7.076, 0.632, 10.543], [5.357, 7.484, 11.692], [2.759, 4.373, 11.294], [10.026, 10.475, 7.54], [9.314, 6.391, 12.345], [7.614, 9.796, 6.232], [3.198, 8.731, 6.741], [0.568, 2.601, 8.808], [4.442, 0.203, 10.481], [9.346, 1.275, 5.443], [8.171, 9.119, 14.997], [1.461, 1.271, 8.816], [9.196, 4.045, 5.575], [5.492, 2.458, 11.462], [6.728, 5.612, 9.804], [5.568, 6.103, 10.869], [6.15, 9.936, 8.387], [1.002, 10.329, 8.235], [6.385, 4.774, 15.051], [3.392, 6.002, 7.617], [3.493, 7.612, 7.894], [7.559, 4.921, 13.998], [0.441, 7.893, 5.94], [5.853, 1.203, 6.425], [0.282, 7.858, 7.582], [1.754, 5.787, 7.684], [6.083, 5.442, 6.882], [8.045, 6.545, 10.101], [5.894, 8.691, 10.77], [0.398, 6.431, 8.392], [9.341, 2.633, 6.364], [6.345, 3.584, 16.125], [3.573, 2.506, 9.669], [2.081, 8.043, 5.669], [0.166, 2.857, 7.266], [4.703, 9.292, 6.259], [2.955, 3.964, 9.699], [6.062, 10.117, 6.771], [10.09, 9.16, 5.359], [2.944, 1.861, 12.084], [6.029, 2.026, 8.886], [2.068, 3.239, 12.276], [9.2, 10.286, 6.135], [0.981, 9.457, 9.595], [1.392, 3.874, 9.293], [0.269, 9.593, 10.989], [9.614, 5.577, 7.797], [6.757, 9.323, 15.764], [4.149, 1.719, 10.95], [9.801, 2.329, 9.735], [6.267, 6.156, 8.326], [3.855, 7.601, 12.358], [4.55, 5.86, 6.416], [1.097, 8.279, 14.435], [10.116, 6.56, 5.429], [7.469, 5.895, 6.109], [5.995, 3.833, 6.886], [8.076, 2.392, 7.344], [5.925, 10.144, 9.99], [1.338, 9.244, 12.207], [9.087, 5.544, 6.22], [9.72, 2.124, 11.33], [3.85, 4.76, 8.587], [9.523, 8.582, 11.044], [10.192, 0.501, 11.642], [7.024, 4.049, 9.991], [9.39, 6.96, 10.854], [6.465, 2.39, 7.368], [8.201, 2.506, 11.61], [0.226, 6.539, 9.988], [6.833, 2.366, 10.468], [8.333, 7.979, 17.508], [8.349, 1.605, 19.279], [4.845, 1.632, 21.376], [8.337, 2.894, 22.955], [10.118, 8.226, 19.299], [1.418, 7.16, 19.244], [1.115, 1.808, 19.291], [6.583, 4.045, 23.384], [3.074, 3.985, 16.324], [3.113, 9.966, 17.697], [10.083, 5.48, 21.853], [6.536, 8.192, 19.3], [4.845, 6.882, 21.371], [10.09, 1.604, 23.329], [1.334, 1.638, 21.372], [4.839, 8.142, 22.952], [10.555, 3.313, 16.298], [4.604, 5.826, 17.723], [10.093, 9.295, 23.382], [8.341, 9.61, 21.569], [4.842, 9.609, 21.564], [2.744, 6.516, 15.149], [1.759, 3.485, 18.514], [4.838, 2.894, 22.955], [3.062, 11.064, 16.141], [4.71, 7.178, 19.205], [8.305, 10.714, 17.811], [6.23, 4.527, 17.898], [6.617, 10.918, 19.779], [1.335, 2.895, 22.954], [3.688, 9.011, 14.475], [1.334, 4.362, 21.562], [1.336, 8.145, 22.949], [1.064, 11.036, 17.727], [3.082, 5.746, 19.751], [10.47, 4.585, 17.734], [6.594, 1.604, 23.327], [4.837, 4.356, 21.56], [3.087, 6.852, 23.314], [10.09, 10.732, 21.856], [8.333, 6.888, 21.372], [3.086, 5.475, 21.85], [8.335, 4.361, 21.564], [1.329, 6.885, 21.369], [6.571, 5.696, 19.676], [3.044, 8.381, 19.39], [3.062, 11.303, 19.503], [6.546, 9.571, 17.834], [1.676, 5.881, 17.684], [3.087, 9.292, 23.38], [8.481, 9.834, 13.61], [5.015, 1.762, 19.277], [10.166, 5.728, 19.68], [6.588, 6.853, 23.328], [8.388, 5.33, 17.795], [6.587, 9.294, 23.386], [10.484, 9.921, 13.777], [6.593, 10.728, 21.858], [8.345, 1.637, 21.374], [10.069, 9.588, 17.804], [8.362, 6.876, 19.256], [6.586, 5.479, 21.855], [9.833, 2.905, 18.968], [10.085, 4.046, 23.382], [3.087, 1.603, 23.322], [8.339, 8.142, 22.956], [3.086, 4.044, 23.38], [8.335, 7.485, 14.775], [10.058, 10.906, 19.757], [1.34, 9.612, 21.558], [10.084, 6.854, 23.324], [3.09, 10.728, 21.855], [2.296, 3.767, 13.812], [3.236, 4.856, 14.831], [4.69, 8.488, 17.388], [4.93, 7.636, 15.085], [6.352, 7.361, 13.04], [5.034, 10.936, 17.817], [4.922, 5.196, 14.469], [4.464, 3.512, 18.589], [2.528, 8.366, 13.256], [8.463, 6.569, 16.339], [1.771, 2.206, 15.731], [7.906, 6.483, 13.315], [9.586, 9.534, 15.782], [6.678, 6.075, 16.131], [0.469, 2.955, 12.032], [1.242, 7.187, 15.914], [0.704, 1.058, 14.344], [1.394, 8.453, 17.286], [3.119, 4.663, 18.045], [10.218, 6.256, 16.259], [6.833, 2.847, 18.909]]}, "run_times": ["melt and quench of 2 cells with the learned potential PET-MAD, 64 runs (165 atoms): 2,062 to 5,563 s each on 4 vCPUs (AMD EPYC, Intel Xeon).", "r²SCAN relaxation, 128 runs (165 atoms): 349 to 7,947 s each on 16 vCPUs (AMD EPYC, Intel Xeon).", "HSE06 single point, 4 runs (165 atoms): 695 to 924 s each on 16 vCPUs (AMD EPYC)."]}